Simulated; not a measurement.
{"formula": "C17H15BrO2", "space_group": "P2_1", "property": "spin–orbit splittings at the band edges", "method": {"name": "r²SCAN with spin–orbit coupling", "program": "dft", "known_error": "In our tests on 11 semiconductors with no atom heavier than tellurium, r²SCAN's split-off energies were typically 5% under the measured ones (in Carrier and Wei, arXiv:cond-mat/0403409), while its gaps are usually too narrow, and its spin splittings have had only one test against measurement (Sakano et al., arXiv:1205.3005)."}, "notes": ["The bands, and so the gap, were made self-consistent with spin–orbit coupling, with no atom moved.", "Coordinates of k are in the reciprocal axes of the conventional cell.", "The remaining notes are on the crystal's structure and ground state.", "In a crystal of molecules, the gap in r²SCAN+rVV10 was typically 35 to 45% narrower than by G₀W₀ in our tests."], "structure": {"cell": {"a": 3.935, "b": 9.508, "c": 17.862, "beta": 92.12}, "sites": [["C", "2a", 0.0194, 0, 0.1133], ["C", "2a", 0.0364, 0.1081, 0.6548], ["C", "2a", 0.0942, 0.9825, 0.0388], ["C", "2a", 0.1265, 0.8981, 0.1658], ["C", "2a", 0.1285, 0.519, 0.7324], ["C", "2a", 0.1258, 0.0379, 0.5901], ["C", "2a", 0.1259, 0.0541, 0.7252], ["C", "2a", 0.2064, 0.4832, 0.6527], ["C", "2a", 0.2821, 0.8665, 0.0144], ["C", "2a", 0.2868, 0.9135, 0.8749], ["C", "2a", 0.3165, 0.7822, 0.1429], ["C", "2a", 0.3113, 0.9139, 0.5977], ["C", "2a", 0.3098, 0.929, 0.7318], ["C", "2a", 0.3784, 0.8437, 0.9386], ["C", "2a", 0.3925, 0.7676, 0.0687], ["C", "2a", 0.406, 0.8597, 0.6669], ["C", "2a", 0.4192, 0.8622, 0.8045], ["H", "2a", -0.0264, 0.614, 0.737], ["H", "2a", 0.0041, 0.0609, -0.0014], ["H", "2a", 0.0257, 0.9651, 0.3813], ["H", "2a", 0.0512, 0.0784, 0.5353], ["H", "2a", 0.0525, 0.1112, 0.7744], ["H", "2a", 0.1071, 0.7051, 0.3497], ["H", "2a", 0.1211, 0.5915, 0.8695], ["H", "2a", 0.1073, 1.0001, 0.8746], ["H", "2a", 0.3453, 0.5688, 0.6271], ["H", "2a", 0.3637, 0.3888, 0.6512], ["H", "2a", 0.3612, 0.5335, 0.7667], ["H", "2a", 0.4078, 0.7074, 0.1847], ["H", "2a", 0.4497, 0.2554, 0.0691], ["H", "2a", 0.4412, 0.2656, 0.3273], ["H", "2a", 0.4565, 0.1787, 0.9486], ["O", "2a", 0.0597, 0.9014, 0.2391], ["O", "2a", 0.3815, 0.2621, 0.1967], ["Br", "2a", 0.4488, 0.8168, 0.5107]], "relaxed_in": "r²SCAN+rVV10", "starting_structure": "a measured one from the Crystallography Open Database"}, "values": {"r²SCAN_gap_without_the_coupling_eV": 2.09, "r²SCAN_gap_with_the_coupling_eV": 2.09, "valence_top_at": "zone-boundary point k = (0, 0, 0.5)", "conduction_bottom_at": "zone-boundary point k = (0, 0, 0.5)", "valence_spin_splitting_meV": 0, "valence_spin_splitting_coefficient_α_eV_Å": "under 0.05", "conduction_spin_splitting_meV": 0, "conduction_spin_splitting_coefficient_α_eV_Å": "under 0.05"}, "ground_state": {"method": "r²SCAN+rVV10", "program": "dft", "energy_above_hull_meV_per_atom": 203, "magnetic_order": "none"}, "notes_on_the_results": {"notes": ["Without the coupling, neither edge is a threefold level that lies clear of the other bands, so no split-off energy is given.", "Spins at the valence edge: the band's two branches lie within 1 meV of each other. Near Γ they have no splitting that is linear in k, or one with a coefficient under 0.05 eV Å.", "Spins at the conduction edge: the band's two branches lie within 1 meV of each other. Near the zone-boundary point k = (0, 0, 0.5) they have no splitting that is linear in k, or one with a coefficient under 0.05 eV Å."]}, "run_times": {"this_property": ["r²SCAN single point, 2 runs (70 atoms): 10 s (16 k-points) and 22 s (60 k-points) on 16 vCPUs (AMD EPYC).", "r²SCAN single point with band energies, 2 runs (70 atoms, 16 k-points): 19 s (bands at 22 k-points) and 26 s (bands at 55 k-points) on 16 vCPUs (AMD EPYC).", "r²SCAN+SOC single point with band energies (70 atoms, 16 k-points, with a search for the band edges over many further k-points): 2.1 min on 16 vCPUs (AMD EPYC).", "Together these used 54 vCPU-minutes."]}}